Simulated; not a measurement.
{"formula": "Nd3NiAlS7", "space_group": "P6_3", "property": "band gap and magnetic moments under pressure", "method": {"name": "r²SCAN, from cells of slightly less and more volume with the shape and atoms relaxed, at 0 K", "program": "our DFT code", "known_error": "In our tests of r²SCAN on nine mostly stiff crystals without moments, the gap's dE/d ln V was on average 1.0 eV from the measured one and its dE/dP 7 meV per GPa, though a soft crystal's error per GPa can be many times that, and those tests say nothing of a magnet's slopes; none of those tests used our PAW files with 4f in the core."}, "notes": ["With 4f held in the core, the band edges are those of the other electrons, and the real crystal may have a 4f level between them.", "The remaining notes are on the crystal's structure and ground state.", "Nd is calculated as trivalent, with its 4f electrons held in the core, so their moment and levels are left out. Its PAW file is pslibrary's, regenerated with an added f projector that was set by agreement with VASP.", "r²SCAN can choose the wrong magnetic order, or give one to a crystal that really has none."], "caution": "Some of these results are doubtful; see the notes after them.", "structure": {"cell": {"a": 9.877, "c": 6.203}, "sites": [["Nd", "6c", 0.1538, 0.3759, 0], ["Ni", "2a", 0, 0, 0.3219], ["Al", "2b", "1/3", "2/3", 0.4237], ["S", "2b", "1/3", "2/3", 0.7821], ["S", "6c", 0.0952, 0.2264, 0.5834], ["S", "6c", 0.0943, 0.5709, 0.2787]], "relaxed_in": "r²SCAN", "starting_structure": "a calculated one from the Materials Project"}, "values": {"gap_slope_with_pressure_meV_per_GPa": -24.3, "gap_slope_with_log_volume_eV": 1.56, "least_direct_gap_slope_with_log_volume_eV": 0.99, "log_moment_slope_with_log_volume": 0.1, "hydrostatic_bulk_modulus_GPa": 64.0}, "ground_state": {"method": "r²SCAN", "program": "our DFT code", "energy_above_hull_meV_per_atom": 0, "band_gap_eV": 1.65, "magnetic_order_without_4f_moments": "antiferromagnetic"}, "notes_on_the_results": {"notes": ["With 2% less and more volume (steps of 0.02 in ln V), and the shape and atoms relaxed, in the same magnetic order, the pressure changes by +1.33 and −1.23 GPa, which is a bulk modulus of 64.0 GPa. Each 1% of volume changes a by 0.33% and c by 0.35%.", "The r²SCAN gap changes by −32 meV when squeezed and by +30 meV when stretched, so dE/d ln V is 1.56 eV and dE/dP is −24.3 meV per GPa.", "The least direct gap changes by −20 meV when squeezed and by +19 meV when stretched, so its dE/d ln V is 0.99 eV and its dE/dP is −15.5 meV per GPa.", "The integral of the spin density's size, which is 0.16 μB per atom, changes by −0.22% when squeezed and by +0.20% when stretched, so d ln m/d ln V is 0.10.", "A slope of under 1 eV in the volume is within the method's error, so even its sign is unsure.", "The remaining notes are on the crystal's structure and ground state.", "Without a U, the gap in r²SCAN of a compound with moments on an open d shell can be several times too narrow."]}, "run_times": {"this_property": ["Our DFT code, r²SCAN relaxation in a fixed cell, 7 runs (24 atoms, 96 k-points, spin-polarised): from 73 s (3 steps) to 2.6 min (5 steps) on 16 vCPUs (AMD EPYC), summing to 11 min.", "Our DFT code, r²SCAN single point with band energies, 3 runs (24 atoms, 96 k-points, bands at 43 k-points, spin-polarised): 56 to 66 s each on 16 vCPUs (AMD EPYC), summing to 3.0 min.", "Together these used 3.8 vCPU-hours."]}}